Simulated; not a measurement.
{"formula": "Lu2CuPo2O6(SO4)2", "space_group": "P-1", "property": "Bader charges", "method": {"name": "r²SCAN+U (U = 3 eV on Cu), with Bader's analysis of the density", "program": "our DFT code", "known_error": "In our tests on over 100 crystals, our DFT code's and VASP's mean charges of an element differed by 0.01 e in the median, and by about 0.3 e at most, in perchlorates, where our DFT code's match a calculation with all the electrons."}, "notes": ["Sites are numbered by element in the order of the structure's list, and are given only where an element's atoms differ by 0.05 e or more.", "A Bader charge is not an oxidation state: in a salt it's usually smaller, and in an alloy it also counts how the atoms share the space.", "Our own script averages the atoms' charges, and gives any maximum of the density on a bond between two like atoms of a non-metal or metalloid to those atoms.", "The values leave out spin–orbit coupling.", "The remaining notes are on the crystal's structure and ground state.", "Nearly all the compounds of Po from which the hull is built are copies of like elements' compounds, so a missing competing phase is likelier than usual.", "In our tests on ten oxides and oxychlorides of divalent Cu, the gap in r²SCAN with a U missed measured ones by 0.4 eV on average, and was from 1.0 too narrow to 0.4 too wide.", "r²SCAN+U can choose the wrong magnetic order, or give one to a crystal that really has none."], "caution": "The crystal's structure or ground state is in some doubt; see the notes after the results.", "structure": {"cell": {"a": 5.384, "b": 8.09, "c": 8.148, "alpha": 115.6, "beta": 105.02, "gamma": 97.96}, "sites": [["Lu", "2i", 0.3326, 0.2703, 0.464], ["Cu", "1a", 0, 0, 0], ["Po", "2i", 0.3667, 0.7385, 0.8789], ["S", "2i", 0.093, 0.768, 0.2704], ["O", "2i", 0.0316, 0.2628, 0.928], ["O", "2i", 0.0404, 0.8022, 0.7701], ["O", "2i", 0.1105, 0.3306, 0.6827], ["O", "2i", 0.1948, 0.973, 0.4157], ["O", "2i", 0.3214, 0.6843, 0.2793], ["O", "2i", 0.3832, 0.059, 0.1394], ["O", "2i", 0.381, 0.5789, 0.6142]], "relaxed_in": "r²SCAN+U (U = 3 eV on Cu)", "starting_structure": "a guess, made by putting other elements into another crystal's structure, with its cell estimated from like compounds, by learned potentials and a fit to DFT's volumes"}, "values": {"mean_charges_e": {"Lu": 2.31, "Cu": 1.23, "Po": 2.4, "S": 4.1, "O": -1.35}, "charges_of_unlike_sites_e": {"O1": -1.43, "O2": -1.21, "O3": -1.44, "O4": -1.44, "O5": -1.44, "O6": -1.21, "O7": -1.27}, "mean_basin_volumes_Å3": {"Lu": 11.9, "Cu": 9.2, "Po": 20.7, "S": 3.5, "O": 15.3}}, "ground_state": {"method": "r²SCAN+U", "program": "our DFT code", "energy_above_hull_meV_per_atom": 0, "magnetic_order": "ferromagnetic", "kind_of_order_is_decided_in_this_method": false}, "notes_on_the_results": {"notes": ["The remaining notes are on the crystal's structure and ground state.", "The magnetic order is undecided, since the lowest states are too close to rank with confidence.", "The gap depends on the order: in r²SCAN+U and on the same k-points, another state, with opposed spins and no net moment, has a gap that is 0.16 eV wider."]}, "run_times": {"this_property": ["Our DFT code, r²SCAN+U single point with Bader charges (21 atoms, 160 k-points, spin-polarised): 1.7 min on 16 vCPUs (AMD EPYC)."]}}